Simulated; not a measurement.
{"formula": "ScPd5", "space_group": "Cmmm", "property": "electric field gradients and quadrupole couplings", "method": {"name": "r²SCAN", "program": "our DFT code", "known_error": "In our tests on 74 crystals, 83 quadrupole couplings of various elements lay typically 10% from the measured ones, and within 25% four times in five, though small ones can be far off."}, "notes": ["The gradients are for atoms at rest. Vzz is the tensor's principal value of largest size. A coupling is the size of eQVzz/h, for the isotope's tabulated quadrupole moment Q (Stone, IAEA, INDC(NDS)-0833, 2021). A site's number counts its element's sites in the structure's order."], "caution": "Some of these results are doubtful; see the notes after them.", "values": {"sites": {"Sc": {"Vzz_1e21_V_per_m2": 0.6, "asymmetry": 0.22, "Vzz_axis": "along c", "isotope": "45Sc", "quadrupole_coupling_size_MHz": 3.21, "highest_NQR_line_MHz": 0.685}, "Pd1": {"Vzz_1e21_V_per_m2": -9.14, "asymmetry": 0.31, "isotope": "105Pd", "quadrupole_coupling_size_MHz": 146, "highest_NQR_line_MHz": 43.0}, "Pd2": {"Vzz_1e21_V_per_m2": -3.37, "asymmetry": 0.11, "isotope": "105Pd", "quadrupole_coupling_size_MHz": 53.8, "highest_NQR_line_MHz": 16.1}, "Pd3": {"Vzz_1e21_V_per_m2": -3.64, "asymmetry": 0.39, "isotope": "105Pd", "quadrupole_coupling_size_MHz": 58.1, "highest_NQR_line_MHz": 17.0}}}, "structure": {"cell": {"a": 3.932, "b": 11.884, "c": 3.962}, "sites": [["Sc", "2a", 0, 0, 0], ["Pd", "2c", 0.5, 0, 0.5], ["Pd", "4i", 0, 0.3344, 0], ["Pd", "4j", 0, 0.1673, 0.5]], "relaxed_in": "r²SCAN", "starting_structure": "a calculated one from the Open Quantum Materials Database"}, "ground_state": {"method": "r²SCAN", "program": "our DFT code", "energy_above_hull_meV_per_atom": 0, "magnetic_order": "none"}, "notes_on_the_results": {"notes": ["The gradient at Pd1, Pd2 and Pd3 is what is left of large parts that cancel. In our repeats of gradients over 0.3 × 10²¹ V/m² that passed our other checks, our DFT code's and VASP's sizes differed by over a quarter at 3 of 36 sites of Pd and 12 of 55 of Pt.", "At Pd1, Pd2 and Pd3, a coarser mesh of k-points may change the gradient by up to a quarter, or by 0.04 × 10²¹ V/m² where it is small."]}, "run_times": {"this_property": ["Our DFT code, r²SCAN single point with electric field gradients (6 atoms, 4,200 k-points): 18 s on 16 vCPUs (AMD EPYC).", "Our DFT code, r²SCAN single point with electric field gradients (6 atoms, 2,112 k-points): 40 s on 4 vCPUs (AMD EPYC).", "Together these used 7.5 vCPU-minutes."]}}